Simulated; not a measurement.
{"formula": "InSbO4", "space_group": "P2_1/c", "property": "lattice thermal conductivity", "of": {"temperature_K": 300}, "method": {"name": "the phonons' Boltzmann equation with three-phonon, four-phonon and isotope scattering, and wave-like tunnelling between branches, on forces from r²SCAN", "program": "The DFT code, phono3py 4.13 and FourPhonon 1.3, with our own scripts for the force constants", "known_error": "In our test of r²SCAN near 300 K on 44 crystals that are bonded in three dimensions, it lay typically 13% above single crystals' measured values and 50% above polycrystals', and one in ten was off by a factor of 2."}, "notes": ["The conductivity is a mean over directions, for the perfect lattice as it is at 0 K, whether or not that survives to this temperature.", "The force constants were fitted to the forces in 118 randomly displaced supercells, with Born charges found by perturbation theory with r²SCAN.", "The strongest bonds set the cubic forces' share, which says little of a loosely held atom.", "The carriers' medians are weighted by the heat that each mode carries, and that of the free path needn't be the product of the other two. These medians follow whichever modes still carry the heat, so more scattering can raise them.", "Branches are counted from the lowest at each wavevector.", "The phonons' mesh has 729 wavevectors, and a listed mode's share of the heat is that of all its equivalent wavevectors together. The modes nearest Γ also stand for the longer waves that the mesh misses, so their shares, and those of the lowest frequencies, depend on the mesh.", "Tunnelling between branches is in the conductivity, and is left out of the shares of the heat and of the medians.", "The grains' walls are taken to scatter every phonon. The values by axis within one grain include tunnelling.", "The crystal is taken as perfectly ordered, and any mixing of its elements on one kind of site, as in a solid solution, would usually lower the conductivity, and greatly if their masses differ widely.", "An element's sites are numbered in the order in which the structure lists them.", "Wavevectors q are in the reciprocal axes of the conventional cell.", "The values leave out spin–orbit coupling.", "The remaining notes are on the crystal's structure and ground state.", "The gap of an oxide of Zn, Cd, In or tetravalent Sn in r²SCAN is often half the real one."], "structure": {"cell": {"a": 5.754, "b": 4.802, "c": 5.691, "beta": 111.22}, "sites": [["In", "2a", 0, 0, 0], ["Sb", "2d", 0.5, 0, 0.5], ["O", "4e", 0.1712, 0.1714, 0.3686], ["O", "4e", 0.3631, 0.7141, 0.6737]], "relaxed_in": "r²SCAN", "starting_structure": "a calculated one from the Alexandria database"}, "values": {"conductivity_W_per_m_K": 21, "conductivity_by_axis_W_per_m_K": {"a": 20, "b": 19, "c": 22}, "principal_conductivities_W_per_m_K": [19, 19, 26], "isotopically_pure_conductivity_W_per_m_K": 22, "conductivity_in_100_nm_grains_W_per_m_K": 12, "conductivity_by_axis_within_one_100_nm_grain_W_per_m_K": {"a": 11, "b": 11, "c": 12}, "frequency_below_which_heat_is_carried_in_100_nm_grains_cm-1": {"50%": 119, "90%": 242}, "percent_of_heat_by_the_lowest_three_branches_in_100_nm_grains": 50, "lattice_thermal_diffusivity_mm2_per_s": 8.5, "isochoric_heat_capacity_MJ_per_m3_K": 2.53, "heat_carriers": {"median_free_path_nm": 64, "median_speed_km_per_s": 3.4, "median_lifetime_ps": 18, "percent_of_heat_capacity_that_carries_half_the_heat": 1.6}, "frequency_below_which_heat_is_carried_cm-1": {"50%": 81, "90%": 195}, "percent_of_heat_by_frequency_cm-1": {"0 to 50": 26, "50 to 100": 36, "100 to 150": 18, "150 to 200": 11, "200 to 250": 4, "250 to 300": 2, "over 300": 3}, "percent_of_heat_by_branch": {"1": 28, "2": 19, "3": 20, "4": 3, "5": 6, "6": 5, "7 to 36": 18}, "modes_that_carry_the_most_heat": [{"branch": 3, "at": "q = (0, 0, 1/9)", "equivalent_wavevectors": 2, "frequency_cm-1": 51, "speed_km_per_s": 7.3, "lifetime_ps": 81, "percent_of_heat": 2.6}, {"branch": 3, "at": "q = (1/9, 0, 0)", "equivalent_wavevectors": 2, "frequency_cm-1": 49, "speed_km_per_s": 7.3, "lifetime_ps": 71, "percent_of_heat": 2.2}, {"branch": 1, "at": "q = (0, 1/9, 0)", "equivalent_wavevectors": 2, "frequency_cm-1": 28, "speed_km_per_s": 3.5, "lifetime_ps": 180, "percent_of_heat": 1.7}, {"branch": 1, "at": "q = (1/9, 1/9, 0)", "equivalent_wavevectors": 4, "frequency_cm-1": 32, "speed_km_per_s": 3.7, "lifetime_ps": 100, "percent_of_heat": 1.6}, {"branch": 1, "at": "q = (0, 1/9, 1/9)", "equivalent_wavevectors": 4, "frequency_cm-1": 32, "speed_km_per_s": 3.5, "lifetime_ps": 110, "percent_of_heat": 1.6}, {"branch": 1, "at": "q = (1/9, 0, 0)", "equivalent_wavevectors": 2, "frequency_cm-1": 23, "speed_km_per_s": 3.3, "lifetime_ps": 240, "percent_of_heat": 1.6}, {"branch": 3, "at": "q = (0, 1/9, 0)", "equivalent_wavevectors": 2, "frequency_cm-1": 45, "speed_km_per_s": 5.8, "lifetime_ps": 56, "percent_of_heat": 1.4}, {"branch": 3, "at": "q = (0, 1/9, 1/9)", "equivalent_wavevectors": 4, "frequency_cm-1": 73, "speed_km_per_s": 6.7, "lifetime_ps": 27, "percent_of_heat": 1.4}], "heat_capacity_weighted_anharmonic_linewidth_percent_of_frequency": 0.93, "cubic_forces_at_classical_thermal_displacements_percent_of_harmonic": 13, "four_phonon_percent_of_heat_carrying_phonons_scattering": 4, "tunnelling_percent_of_conductivity": 1}, "ground_state": {"method": "r²SCAN", "program": "dft", "energy_above_hull_meV_per_atom": 0, "magnetic_order": "none"}, "notes_on_the_results": {"notes": ["The direction of the lowest principal value lies 26° from a.", "The conductivity would be 5% higher without four-phonon scattering, and 1% higher in the relaxation-time approximation.", "Our own correction for the longest sound waves, which phono3py's mesh samples poorly, gives 12% of the conductivity.", "By the fitted force constants, the lowest optical mode at Γ is 107 cm⁻¹, with 100% of its kinetic energy on O (68% on O2 and 32% on O1); and the lowest mode of the waves that double the cell, at q = (1/2, 1/2, 1/2), is 72 cm⁻¹, with 68% of its kinetic energy on In and 23% on Sb. A mode can be low because its atoms are heavy, so these shares needn't show which atom is held most loosely.", "A separate calculation of its harmonic spectrum, by frozen waves, found no imaginary mode at its own wavevectors."]}, "run_times": {"this_property": ["Drawing of randomly displaced supercells: 2 s on 4 vCPUs (Intel Xeon).", "r²SCAN single point, 94 runs: from 6 s (48 atoms, 12 k-points) to 17 s (60 atoms, 12 k-points) on 16 vCPUs (AMD EPYC), summing to 16 min.", "r²SCAN single point, 28 runs: from 15 s (36 atoms, 12 k-points) to 32 s (36 atoms, 18 k-points) on 4 vCPUs (AMD EPYC), summing to 11 min.", "r²SCAN DFPT permittivity and Born charges with their ground state (12 atoms, 96 k-points, further k-points of its own for the field's response): 72 s on 16 vCPUs (AMD EPYC).", "phono3py and FourPhonon, phonon Boltzmann transport with three-phonon scattering and randomly sampled four-phonon processes, after a fit of force constants to given forces (12 atoms, 729 three-phonon q-points): 6.2 min on 16 vCPUs (AMD EPYC).", "Together these used 7.0 vCPU-hours."]}}